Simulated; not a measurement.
{"formula": "Ag3IrCl8", "space_group": "C222", "property": "Bader charges", "method": {"name": "r²SCAN+rVV10, with Bader's analysis of the density", "program": "our DFT code", "known_error": "In our tests on over 100 crystals, our DFT code's and VASP's mean charges of an element differed by 0.01 e in the median, and by about 0.3 e at most, in perchlorates, where our DFT code's match a calculation with all the electrons."}, "notes": ["Sites are numbered by element in the order of the structure's list, and are given only where an element's atoms differ by 0.05 e or more.", "A Bader charge is not an oxidation state: in a salt it's usually smaller, and in an alloy it also counts how the atoms share the space.", "Our own script averages the atoms' charges, and gives any maximum of the density on a bond between two like atoms of a non-metal or metalloid to those atoms.", "Electrons between the atoms, as in an electride, count as an atom's unless the density has a maximum there.", "The values leave out spin–orbit coupling.", "The remaining notes are on the crystal's structure and ground state.", "Without a U, r²SCAN+rVV10 can turn an insulating oxide or halide with moments into a metal.", "r²SCAN+rVV10 can give a metal moments that are too large, or that the real one lacks, and can choose the wrong order."], "values": {"mean_charges_e": {"Ag": 0.75, "Ir": 1.16, "Cl": -0.42}, "charges_of_unlike_sites_e": {"Ag1": 0.78, "Ag2": 0.73, "Cl1": -0.46, "Cl2": -0.39, "Cl3": -0.42}, "mean_basin_volumes_Å3": {"Ag": 17.8, "Ir": 14.2, "Cl": 26.8}}, "structure": {"cell": {"a": 6.956, "b": 10.858, "c": 7.581}, "sites": [["Ag", "2a", 0, 0, 0], ["Ag", "4k", 0.25, 0.25, 0.7549], ["Ir", "2d", 0, 0, 0.5], ["Cl", "4g", 0, 0.2267, 0], ["Cl", "4h", 0, 0.2148, 0.5], ["Cl", "8l", 0.2396, -0.003, 0.7154]], "relaxed_in": "r²SCAN+rVV10", "starting_structure": "a calculated one from the Alexandria database"}, "ground_state": {"method": "r²SCAN+rVV10", "program": "our DFT code", "energy_above_hull_meV_per_atom": 2, "magnetic_order": "antiferromagnetic"}, "notes_on_the_results": {"notes": ["The remaining notes are on the crystal's structure and ground state.", "Spin–orbit coupling takes the ground state's density of states at the Fermi level from 0.32 to 0.42 per eV per atom."]}, "run_times": {"this_property": ["Our DFT code, r²SCAN+rVV10 single point with Bader charges (24 atoms, 192 k-points, spin-polarised): 4.7 min on 16 vCPUs (Intel Xeon)."]}}